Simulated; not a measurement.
{"formula": "La2Zn2Al3", "space_group": "C2/m", "property": "orbital make-up of the electronic states", "method": {"name": "r²SCAN, with Löwdin's projections of the states", "program": "our DFT code", "known_error": "In our tests on 61 crystals, our DFT code and VASP agreed within 0.05 eV on a centre and 1 point on a share nine times in ten, but another choice of orbitals often changes a share by 10 to 60% of itself, and typically moves a centre by 0.1 eV, or by 0.3 for an early metal's d and 0.7 for a metal's p."}, "notes": ["Our DFT code projects the states on free atoms' orbitals, made orthogonal by Löwdin's method, and our own script averages over energy, so counts and shares are approximate.", "A shell's centre is the mean energy of the middle 80% of its filled states, over all its element's atoms, and its marks are the means around their 10% and 90% points. Its count includes its share of the bonds, so a formally empty shell has one too.", "In our tests against measurement (in arXiv:1505.05245 and arXiv:2007.11150), r²SCAN put the d states of Zn and Cd 1.6 to 3.2 eV too high.", "Energies are from the Fermi level, and states are counted down to −12 eV, or −17 for La 5d, Zn 3d and Al 3p. A shell may have gaps between its marks, so its centre is a mean and needn't be a level. Weight in a distant band can pull a mark far out, and the centre too.", "Densities of states are of both spins, and are converged to about 5%, except beside narrow peaks and in dips. Those at the Fermi level are averaged over about 0.1 eV, so beside a steep edge they take in its tail.", "The rest of the states lies in shells that aren't named, such as most elements' outer s, or in no orbital, as between the atoms. Most metals' empty p shells aren't projected on, so their neighbours' counts and shares take in part of that weight.", "The d shell of La is wide enough to take in part of the neighbours' states, so its weight in the filled states and at the Fermi level can be too high.", "The f shell of La is empty in the free atom, so its count is mixed in from other states, and its weight in the filled states and at the Fermi level depends much on the projection."], "values": {"filled_shells": {"La 5d": {"electrons_per_atom": 2.5, "centre_eV": -1.89, "lower_mark_eV": -5.7, "upper_mark_eV": -0.3}, "La 4f": {"electrons_per_atom": 0.1, "centre_eV": -1.3, "lower_mark_eV": -4.2, "upper_mark_eV": -0.2}, "Zn 3d": {"electrons_per_atom": 9.9, "centre_eV": -7.34, "lower_mark_eV": -7.6, "upper_mark_eV": -7.2}, "Al 3p": {"electrons_per_atom": 2.5, "centre_eV": -2.54, "lower_mark_eV": -6.3, "upper_mark_eV": -0.5}}, "states_at_the_fermi_level_per_eV_per_atom": 0.43, "mean_states_per_eV_per_atom_in_ranges_from_the_fermi_level": {"−1.5 to 0 eV": 0.63, "−0.3 to 0 eV": 0.45, "0 to 0.3 eV": 0.4, "0 to 1.5 eV": 0.48}, "shares_at_the_fermi_level_percent": {"La 5d": 47, "Al 3p": 28, "La 4f": 6, "Zn 3d": 1, "the rest": 19}, "states_at_the_fermi_level_per_eV_per_atom_of_its_element": {"La 5d": 0.71, "La 4f": 0.083, "Zn 3d": 0.01, "Al 3p": 0.28}}, "structure": {"cell": {"a": 10.955, "b": 4.472, "c": 6.853, "beta": 113.57}, "sites": [["La", "4i", 0.3437, 0, 0.2222], ["Zn", "4i", 0.3517, 0, 0.7302], ["Al", "2a", 0, 0, 0], ["Al", "4i", 0.0934, 0, 0.4214]], "relaxed_in": "r²SCAN", "starting_structure": "a calculated one from the Alexandria database"}, "ground_state": {"method": "r²SCAN", "program": "our DFT code", "energy_above_hull_meV_per_atom": 65, "magnetic_order": "none"}, "notes_on_the_results": {"notes": ["Within 1.5 eV of the Fermi level the density of states, per eV and atom and averaged over about 0.1 eV, is highest (0.83) at the upper end of that range. Within 1.5 eV of the Fermi level it is lowest (0.28) at +0.95 eV."]}, "run_times": {"this_property": ["Our DFT code, r²SCAN single point with density of states (7 atoms, 486 k-points, 2,816-point k-mesh for the density of states): 20 s on 16 vCPUs (AMD EPYC)."]}}